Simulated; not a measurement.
{"formula": "CsZn2CrBr8", "space_group": "R-3", "property": "relaxed structure and formation energy", "method": {"name": "r²SCAN+U+rVV10 (U = 1 eV on Cr)", "program": "dft", "known_error": "On oxides and halides with a U in our tests, it missed measured formation enthalpies by 0.03 eV per atom and volumes by 2% on average. Its competing phases and elements may have used any of our builds. Put on one zero, their energies agreed within 0.13 meV per atom in nine of ten, but about one magnetic run in fifty ended in another state."}, "notes": ["A learned potential took the relaxation's first steps, and DFT finished it. No distortion of lower symmetry was looked for, except any that an order of spins or orbitals brings, so the crystal may be unstable against one.", "The hull is built from a list of measured and predicted phases of these elements, in the same method. Most of those were relaxed by a learned potential and then loosely by DFT, which in a few left the potential's cell as it was.", "The energies of the metals with a U, and of O₂, F₂ and Cl₂, each have a shift that is fitted to measured formation enthalpies.", "A label such as Br1 counts that element's sites, in the structure's order.", "The formation energy is relative to bcc Cs, hcp Zn, Cr's fitted energy and solid Br₂.", "Our list of phases has no other structure of this formula, so none was compared.", "In our tests on five chlorides and bromides, the gap in r²SCAN with a U was up to 1.5 eV too narrow.", "r²SCAN+U+rVV10 can choose the wrong magnetic order, or give one to a crystal that really has none."], "caution": "Some of these results are doubtful; see the notes after them.", "values": {"formation_energy_eV_per_atom": -1.158, "energy_above_hull_meV_per_atom": 49, "band_gap_eV": 1.49, "gap_is_direct": false, "least_direct_gap_eV": 1.55, "density_g_per_cm3": 4.54, "volume_Å3_per_atom": 29.1, "magnetic_order": "ferromagnetic", "kind_of_order_is_decided_in_this_method": false, "net_moment_μB_per_formula_unit": 3.0, "dimensions_of_bonding": 3, "is_polar": false, "nearest_neighbours_Å": {"Zn–Br": 2.33, "Cr–Br": 2.52, "Cs–Br": 3.77}, "neighbours": {"Cs": "12 Br (6 at 3.77 and 6 at 3.91 Å) [CsBr₁₂ cuboctahedron]", "Zn": "4 Br (1 at 2.33 and 3 at 2.45 Å) [ZnBr₄ tetrahedron]", "Cr": "6 Br at 2.52 Å [CrBr₆ octahedron]", "Br1": "1 Zn at 2.33 Å and 3 Cs at 3.77 Å", "Br2": "1 Zn at 2.45 Å, 1 Cr at 2.52 Å (Zn–Br–Cr 122°) and 1 Cs at 3.91 Å"}, "lowest_mixture_of_other_formulas": [{"formula": "ZnBr2", "space_group": "I4_1/acd", "share_of_atoms": 0.5, "formation_energy_eV_per_atom": -1.011, "structure_is_from": "the Materials Project"}, {"formula": "Cs3Cr2Br9", "space_group": "P6_3/mmc", "share_of_atoms": 0.389, "formation_energy_eV_per_atom": -1.518, "structure_is_from": "the Materials Project"}, {"formula": "CrBr3", "space_group": "R-3", "share_of_atoms": 0.111, "formation_energy_eV_per_atom": -0.996, "structure_is_from": "the Materials Project"}], "energy_above_that_mixture_meV_per_atom": 49}, "structure": {"cell": {"a": 6.521, "c": 28.452}, "sites": [["Cs", "3a", 0, 0, 0], ["Zn", "6c", 0, 0, 0.2433], ["Cr", "3b", 0, 0, 0.5], ["Br", "6c", 0, 0, 0.3254], ["Br", "18f", 0.008, 0.3624, 0.2181]], "relaxed_in": "r²SCAN+U+rVV10 (U = 1 eV on Cr)", "before_relaxation": {"source": "a calculated one from the Alexandria database", "space_group": "R-3", "cell": {"a": 6.609, "c": 32.808}, "sites": [["Cs", "3a", 0, 0, 0], ["Zn", "6c", 0, 0, 0.2335], ["Cr", "3b", 0, 0, 0.5], ["Br", "6c", 0, 0, 0.3061], ["Br", "18f", 0.0141, 0.3657, 0.2119]]}}, "notes_on_the_results": {"notes": ["The lowest orders that were compared lie within 1 meV per magnetic atom of each other, so in this method the crystal would order only below about 10 K, if at all, unless other pairs of spins couple more strongly.", "The crystal's relaxation moved far from the starting structure.", "Through its 4 Br, Zn shares corners with 3 Cr. Through its 6 Br, Cr shares corners with 6 Zn. That count leaves out Cs.", "The magnetic order is undecided, since the lowest states are too close to rank with confidence.", "Occupations of the d shells' natural orbitals, out of 1 for each spin, with U = 1 eV on Cr: Cr, majority 0.99 × 3, 0.42 × 2 and minority 0.25 × 2, 0.08, 0.07 × 2.", "The band gap is indirect, from a point near k = (0.31, 0.32, 0.7) to the zone-boundary point k = (0, 0.5, 1). Both edges of the gap belong to the majority spin. The least direct gap within one spin lies at a point near k = (0.28, 0.19, 1.2). Here k is in the reciprocal axes of the conventional cell."]}, "run_times": {"relaxation_and_ground_state": ["The learned potential PET-OMat, first guess at the structure, which DFT may not use (12 atoms): 8 s on 4 vCPUs (AMD EPYC).", "r²SCAN+U+rVV10 single point, 3 runs (12 atoms, 32 k-points): from 14 s (light settings) to 36 s (spin-polarised) on 4 vCPUs (Intel Xeon), summing to 66 s.", "r²SCAN+U+rVV10 single point, 11 runs (spin-polarised): from 7 s (12 atoms, 64 k-points, light settings) to 36 s (24 atoms, 64 k-points, light settings) on 16 vCPUs (Intel Xeon), summing to 2.7 min.", "r²SCAN+U+rVV10 relaxation, 2 runs (12 atoms, 32 k-points, spin-polarised): 7 s (2 steps) and 25 s (8 steps) on 16 vCPUs (Intel Xeon).", "r²SCAN+U+rVV10 single point with band energies, 3 runs (12 atoms, 196 k-points, spin-polarised): from 26 s (bands at 54 k-points) to 60 s (bands at 52 k-points) on 16 vCPUs (Intel Xeon), summing to 2.2 min.", "Together these used 92 vCPU-minutes."]}}